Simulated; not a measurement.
{"material": "amorphous Ta₅₇Hf₄₃ oxide", "family": "optical oxide films and glasses", "design": {"base": "Hf", "second": "Ta", "second_percent": 57, "third": null, "third_percent": 0, "fourth": null, "fourth_percent": 0}, "nominal_atomic_percent": {"Hf": 13.09, "O": 69.56, "Ta": 17.35}, "method": "One cell of this glass, which learned potentials quenched from the melt and DFT then relaxed. One cell's values scatter about the glass's. Springs kept the hot anions from pairing. So fast a quench leaves more disorder than a real glass has, and the composition may really crystallise or unmix. VASP then calculated the cells in r²SCAN+rVV10 at one k-point, without spin. A cell counts as relaxed if no force is over 0.15 eV/Å. A learned potential proposes how the ions follow a strain or a field, and directions in which it slides are pinned. That can leave one cell's modulus a fifth too high. The moduli are Voigt's averages, an upper bound. Neighbours are counted within 1.32 times the cation's usual distance to its three nearest anions, and their means are over the cations. The mean bond length averages each kind of bond's median. The formation energy is from the elements' crystals and molecules, whose runs had their own cutoff and k-meshes, with no correction. The electrons' responses are plain r²SCAN's. The spectrum is of independent electrons on a finer mesh, with the empty bands raised by HSE06's shift. Tauc's line is fitted where α is 30,000 to 200,000 per cm, and no gap is given where it ends well below the cells' lowest transitions. The index is at 633 nm, from ε∞ in a finite field, with that spectrum's dispersion.", "check_against_measurements": {"summary": "Against measurements on dense films and bulk glasses of oxides and oxynitrides, this method's mean error, and its root-mean-square error in a change, were: density 1% low and 5% (45 cases); Young's modulus 18% low and 21% (29 cases); index 1% high and 3% (34 cases); dielectric constant κ 3% low and 37% (76 cases); Tauc gap 13% low and 23% (31 cases, and 1 with no value). Over amorphous materials of all sorts, they were 1% high and 2% for 50 bond lengths, and 1% high and 13% for 53 coordination numbers. No formation energy or thermal conductivity was compared.", "properties": {"density": {"bar": "met", "least_change_taken_as_resolved": "12%"}, "Young's modulus": {"bar": "missed, with an error in a change of 21% (23% among films), against a bar of 11% and 64% for predicting no change", "least_change_taken_as_resolved": "26%"}, "refractive index": {"bar": "missed, with an error in a change of 4.1% among films, against a bar of 3.5% and 19% for predicting no change", "least_change_taken_as_resolved": "7%"}, "dielectric constant κ": {"bar": "missed, with an error in a change of 37% (45% among films), against a bar of 15% and 90% for predicting no change", "least_change_taken_as_resolved": "57%"}, "Tauc gap": {"bar": "missed, with an error in a change of 23%, against a bar of 9% and 39% for predicting no change", "least_change_taken_as_resolved": "26%"}, "mean bond length": {"bar": "missed, with an error in a change of 2.7% among films, against a bar of 2% and 22% for predicting no change", "least_change_taken_as_resolved": "4%"}, "mean coordination number": {"bar": "missed, with an error in a change of 13% (15% among films), against a bar of 10% and 69% for predicting no change", "least_change_taken_as_resolved": "17%"}}}, "atoms_in_the_cell": {"Hf": 13, "O": 71, "Ta": 18}, "density_g_per_cm3": 7.974, "youngs_modulus_gpa": 88.542, "mean_coordination": 5.806, "mean_bond_length_angstrom": 2.015, "formation_energy_ev_per_atom": -3.282, "static_dielectric_constant": 17.513, "refractive_index": 2.057, "tauc_gap_ev": 4.766, "bulk_modulus_gpa": 69.193, "shear_modulus_gpa": 34.406, "electronic_dielectric_constant": 4.079, "hse06_gap_between_levels_at_gamma_ev": 4.514, "failures": [], "structure_from_the_learned_potential": {"cubic_cell_side_angstrom": 11.294, "positions_angstrom": {"Hf": [[5.52, 9.349, 8.225], [8.551, 7.505, 7.311], [7.53, 7.714, 10.608], [3.22, 8.38, 2.519], [3.03, 6.419, 7.509], [9.703, 10.943, 1.241], [2.226, 8.92, 9.954], [7.522, 1.656, 5.091], [5.628, 5.692, 1.56], [10.447, 9.712, 9.015], [0.369, 8.172, 5.969], [4.811, 10.466, 4.508], [5.6, 7.483, 5.485]], "O": [[10.3, 2.976, 7.337], [8.049, 0.838, 0.984], [3.549, 9.867, 8.652], [4.71, 7.637, 7.288], [8.569, 11.2, 5.26], [2.342, 0.659, 2.543], [9.482, 4.281, 0.378], [7.68, 1.629, 7.131], [1.916, 7.883, 0.815], [10.397, 8.373, 7.458], [9.273, 5.708, 3.581], [6.436, 9.134, 4.407], [0.722, 10.213, 5.708], [5.841, 8.565, 9.994], [2.939, 2.749, 9.169], [4.865, 2.11, 7.351], [10.916, 6.22, 1.866], [7.516, 7.033, 1.397], [9.636, 5.775, 7.48], [7.399, 6.35, 5.811], [2.136, 0.975, 7.206], [7.934, 1.446, 9.707], [10.548, 2.024, 9.801], [9.969, 0.038, 7.845], [11.261, 4.477, 9.434], [7.224, 6.521, 8.69], [6.585, 5.647, 10.954], [7.853, 9.676, 0.091], [8.646, 8.617, 9.118], [11.176, 3.836, 2.639], [6.057, 0.032, 9.053], [0.476, 7.172, 4.272], [3.773, 2.034, 0.755], [0.255, 8.299, 10.125], [5.966, 0.751, 4.349], [2.013, 5.086, 3.645], [9.393, 8.277, 5.253], [6.938, 3.631, 5.007], [11.072, 4.623, 5.438], [10.829, 0.061, 2.95], [4.058, 8.327, 4.348], [0.67, 1.7, 4.424], [4.585, 10.301, 6.526], [4.242, 10.139, 2.485], [3.409, 2.93, 5.317], [4.125, 5.801, 5.581], [5.412, 3.034, 9.956], [1.992, 4.245, 7.247], [2.676, 10.429, 0.039], [10.658, 1.777, 1.14], [8.609, 9.914, 2.722], [2.346, 8.435, 6.549], [10.213, 10.759, 10.655], [1.168, 9.979, 8.467], [4.553, 7.291, 1.62], [4.189, 4.916, 0.208], [10.694, 9.123, 1.463], [2.772, 7.192, 9.272], [1.579, 9.443, 3.154], [6.948, 8.744, 6.851], [4.662, 4.299, 2.847], [6.053, 6.295, 3.717], [1.544, 3.581, 0.143], [9.0, 2.254, 3.844], [7.227, 3.735, 8.371], [7.45, 4.662, 2.272], [0.941, 6.448, 7.091], [4.505, 5.158, 8.365], [5.417, 0.069, 0.498], [9.507, 6.93, 11.25], [2.93, 11.079, 5.002]], "Ta": [[7.491, 5.207, 4.245], [10.692, 2.093, 3.123], [3.383, 3.398, 10.892], [6.261, 1.972, 8.598], [8.301, 9.578, 4.459], [11.174, 4.785, 7.53], [0.017, 7.689, 0.646], [1.231, 11.074, 3.972], [9.379, 1.674, 8.307], [2.983, 2.602, 7.258], [6.158, 5.029, 9.189], [7.065, 11.294, 10.98], [3.616, 4.483, 4.332], [10.984, 3.302, 11.051], [3.581, 0.184, 1.212], [2.557, 10.313, 6.958], [8.961, 5.758, 1.498], [0.082, 5.399, 3.826]]}}, "structure_relaxed_by_dft": {"cubic_cell_side_angstrom": 11.182, "positions_angstrom": {"Hf": [[5.489, 9.202, 8.198], [8.341, 7.378, 7.272], [7.324, 7.646, 10.583], [3.267, 8.491, 2.263], [2.929, 6.31, 7.371], [9.718, 10.993, 1.326], [2.232, 8.749, 9.879], [7.664, 1.557, 5.132], [5.56, 5.519, 1.455], [10.231, 9.591, 8.975], [0.296, 8.121, 5.947], [4.857, 10.367, 4.485], [5.379, 7.374, 5.385]], "O": [[10.189, 2.899, 7.279], [8.002, 0.834, 1.225], [3.525, 9.806, 8.655], [4.636, 7.531, 7.233], [8.655, 10.985, 5.249], [2.429, 0.665, 2.527], [9.385, 4.236, 0.381], [7.696, 1.556, 7.155], [1.869, 7.656, 0.771], [10.162, 8.325, 7.429], [9.137, 5.514, 3.556], [6.402, 8.955, 4.288], [0.729, 10.138, 5.669], [5.543, 8.232, 9.918], [2.803, 2.778, 8.973], [4.783, 2.008, 7.285], [10.67, 6.277, 1.93], [7.316, 6.969, 1.615], [9.429, 5.658, 7.262], [7.229, 6.351, 5.621], [2.094, 1.007, 7.084], [7.892, 1.61, 9.719], [10.66, 1.994, 9.789], [9.953, 0.021, 7.78], [11.049, 4.48, 9.32], [7.008, 6.414, 8.606], [6.863, 5.509, 10.952], [7.354, 9.493, 0.247], [8.392, 8.54, 9.075], [0.01, 3.866, 2.417], [6.161, 11.128, 8.998], [0.485, 7.13, 4.253], [3.332, 1.965, 0.438], [0.196, 8.213, 10.014], [6.091, 0.713, 4.387], [2.062, 5.094, 3.537], [9.334, 8.095, 5.183], [6.953, 3.501, 5.144], [10.986, 4.5, 5.291], [10.79, 0.164, 3.068], [4.005, 8.339, 4.189], [0.904, 1.794, 4.433], [4.557, 10.132, 6.515], [4.454, 10.189, 2.462], [3.536, 3.077, 5.164], [3.858, 5.878, 5.501], [5.286, 2.879, 9.876], [1.889, 4.224, 7.094], [2.908, 9.942, 0.327], [10.716, 1.747, 1.17], [8.727, 9.753, 2.693], [2.3, 8.357, 6.517], [9.458, 10.725, 10.498], [1.13, 9.887, 8.467], [4.438, 7.076, 1.667], [4.458, 5.005, 10.891], [10.846, 9.3, 1.284], [2.678, 7.039, 9.18], [1.624, 9.341, 3.129], [6.867, 8.684, 6.744], [4.404, 4.069, 2.363], [5.598, 5.758, 3.791], [1.589, 3.955, 0.068], [9.092, 2.333, 3.925], [7.001, 3.718, 8.294], [7.286, 4.513, 2.293], [0.825, 6.417, 7.037], [4.371, 4.993, 8.188], [5.443, 0.44, 0.431], [9.318, 6.97, 0.04], [2.987, 11.002, 5.004]], "Ta": [[7.367, 5.018, 4.243], [10.78, 2.178, 3.182], [3.34, 3.478, 10.584], [6.212, 1.898, 8.501], [8.256, 9.401, 4.406], [11.001, 4.713, 7.409], [11.161, 7.663, 0.656], [1.335, 10.975, 3.964], [9.394, 1.625, 8.388], [2.955, 2.622, 7.025], [5.945, 4.95, 9.229], [7.161, 0.072, 10.938], [3.75, 4.566, 4.066], [10.962, 3.376, 11.02], [3.67, 0.239, 1.16], [2.546, 10.216, 6.944], [8.753, 5.698, 1.5], [0.137, 5.384, 3.729]]}}, "run_times": ["melt and quench on the learned potential PET-MAD-S 1.6 (with VASP's single points, to correct its pressure), 3 runs (102 atoms): 6,448 to 11,644 s each on 4 vCPUs (AMD EPYC).", "r²SCAN+rVV10 relaxation in VASP, 6 runs (98 to 102 atoms): 469 to 3,052 s each on 16 vCPUs (AMD EPYC, Intel Xeon).", "r²SCAN response to a field in VASP, 4 runs (98 to 102 atoms): 1,557 to 2,484 s each on 16 vCPUs (AMD EPYC, Intel Xeon).", "r²SCAN response to a field in VASP (again, by damped steps, as the Born charges had missed their sum rule) (102 atoms): 4,339 s on 16 vCPUs (AMD EPYC).", "r²SCAN+rVV10 force constants in VASP, 4 runs (98 to 102 atoms): 598 to 885 s each on 16 vCPUs (AMD EPYC, Intel Xeon).", "r²SCAN+rVV10 elastic constants in VASP, 6 runs (98 to 102 atoms): 880 to 1,564 s each on 16 vCPUs (AMD EPYC).", "HSE06 levels in VASP, 4 runs (98 to 102 atoms): 168 to 384 s each on 16 vCPUs (AMD EPYC, Intel Xeon).", "r²SCAN optical spectrum in VASP, 4 runs (98 to 102 atoms): 570 to 826 s each on 16 vCPUs (AMD EPYC, Intel Xeon).", "melt and quench on the learned potential PET-MAD-S 1.6, 3 runs (98 to 102 atoms): 4,179 to 4,637 s each on 4 vCPUs (Intel Xeon)."]}